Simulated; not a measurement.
{"formula": "BiAtCl4", "space_group": "C2/c", "property": "electric field gradients and quadrupole couplings", "method": {"name": "r²SCAN+rVV10", "program": "dft", "known_error": "In our tests on 74 crystals, 83 quadrupole couplings of various elements lay typically 10% from the measured ones, and within 25% four times in five, though small ones can be far off."}, "notes": ["The gradients are for atoms at rest. Vzz is the tensor's principal value of largest size. A coupling is the size of eQVzz/h, for the isotope's tabulated quadrupole moment Q (Stone, IAEA, INDC(NDS)-0833, 2021, and for Bi arXiv:2503.19488). A site's number counts its element's sites in the structure's order. The gradients are calculated with harder PAW data than usual, which can change the gradients at elements other than Bi by about a tenth.", "Spin–orbit coupling is left out, which can move the gradients at and beside Bi and At. In our tests it moved some heavy elements' by next to nothing, and Bi's in Bi₂Se₃ by over half.", "The remaining notes are on the crystal's structure and ground state.", "Nearly all the compounds of At from which the hull is built are copies of like elements' compounds, so a missing competing phase is likelier than usual.", "Spin–orbit coupling, left out unless a result names it, is strong in At. In our r²SCAN tests it raised four astatides' formation energies by 0.2 eV per At atom, lowered KAtF₄'s by as much, and narrowed the astatides' gaps by up to 0.9 eV.", "Without spin–orbit coupling, the gap in r²SCAN+rVV10 of a compound of Pb, Bi or Po can be far wider than the real one, as it is in PbTe and Bi₂Te₃.", "With spin–orbit coupling a gap in r²SCAN+rVV10 is usually too narrow, so it needn't be nearer the real one than the gap without."], "caution": "Some of these results are doubtful; see the notes after them.", "values": {"sites": {"Bi": {"Vzz_1e21_V_per_m2": -4.79, "asymmetry": 0.89, "Vzz_axis": "at 42° to its shortest bond (to Cl)", "isotope": "209Bi", "quadrupole_coupling_size_MHz": 48.9, "highest_NQR_line_MHz": 7.6}, "At": {"Vzz_1e21_V_per_m2": 436, "asymmetry": 0.0}, "Cl1": {"Vzz_1e21_V_per_m2": -15.2, "asymmetry": 0.99, "isotope": "35Cl", "quadrupole_coupling_size_MHz": 30.0, "highest_NQR_line_MHz": 17.2}, "Cl2": {"Vzz_1e21_V_per_m2": -10.3, "asymmetry": 0.12, "isotope": "35Cl", "quadrupole_coupling_size_MHz": 20.4, "highest_NQR_line_MHz": 10.2}}}, "structure": {"cell": {"a": 7.85, "b": 17.862, "c": 6.803, "beta": 98.17}, "sites": [["Bi", "4e", 0, 0.0566, 0.25], ["At", "4e", 0, 0.6605, 0.25], ["Cl", "8f", 0.1746, 0.166, 0.0852], ["Cl", "8f", 0.2066, 0.0482, 0.6063]], "relaxed_in": "r²SCAN+rVV10", "starting_structure": "a guess, made by putting other elements into another crystal's structure, with its cell estimated from like compounds, by learned potentials and a fit to DFT's volumes"}, "ground_state": {"method": "r²SCAN+rVV10", "program": "dft", "energy_above_hull_meV_per_atom": 76, "magnetic_order": "none"}, "notes_on_the_results": {"notes": ["By Löwdin's projections, Bi's p orbital along the axis of Vzz holds 0.62 electrons, and the two across it 0.60 each on average. These counts move charge from anions to cations, so they compare only between sites with like neighbours, and to about 0.03 electron. In our tests an imbalance of under 0.2 electron followed the gradient poorly.", "Where the asymmetry is near 1, Vzz's sign and axis say little."]}, "run_times": {"this_property": ["r²SCAN+rVV10 single point with electric field gradients (12 atoms, 90 k-points, 800 eV cutoff): 33 s on 16 vCPUs (Intel Xeon).", "r²SCAN+rVV10 single point (12 atoms, 90 k-points): 28 s on 16 vCPUs (Intel Xeon).", "Together these used 16 vCPU-minutes."]}}